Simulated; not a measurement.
{"subject": "A step of wet etching: the Si–O bond of Si(OH)₃–OSiH₃, attacked in water by NH₃, with 3 further water molecules", "context": "The cluster is a free molecule that stands for one site of SiO₂, with no lattice to hold it. The etchant is met in ammonia and the SC-1 clean. Clusters and etchants are crossed systematically, so this needn't be a workable etch, and one step's rate isn't a film's etch rate.", "cluster_smiles": "O[Si:1](O)(O)[O:2][SiH3]", "etchant_smiles": "[NH3:3]", "numbered_atoms": "1 is the centre, 2 leaves it, and 3 or an atom like it attacks. Protons on N, O, S and halogens are free to move, so the names are of the starting forms.", "total_charge": 0, "method": {"search": "A learned potential (OrbMol-v2), with a correction for the solvent that we fitted to DFT, searched at random for the complexes, intermediates and saddles, with protons passing directly or by way of the other molecules. It kept only paths on which the named etchant breaks the named bond, though a water may bind the centre too, and which leave the cluster's other bonds whole. So an attack by another of the molecules, on another bond or on a capping group may be faster. Most of that search ran on a quicker network that we taught to copy the potential, which then refined the lowest. All structures are closed shells, so no path by way of radicals, or of the solid's own electrons and holes, was searched.", "structures_and_vibrations": "B3LYP-D4 in PySCF, in a C-PCM continuum of water with SMD's radii (but at least 2 Å for metals), then converged the lowest candidates, followed each saddle downhill to both its ends by relaxations in short steps, and gave the vibrations, by differences of its forces. Its basis is def2-SVP on H to F, and def2-TZVP on heavier atoms without the main groups' f functions, with diffuse functions on N, chalcogens and halogens. Every structure, vibration and energy here is from DFT or beyond. ", "energies": "Final energies are single points by PySCF, in the def2-TZVPD basis with density fitting, in SMD's continuum of water at 25 °C, with SMD18's radii for Br and I and at least 2 Å for each metal. Elements past Kr have def2's scalar-relativistic core potentials, and there is no other relativity, no spin–orbit coupling and no counterpoise correction. The second continuum is C-PCM, with 1.2 times the van der Waals radii (1.32 Å for H, and at least 2.4 Å for metals) and no surface tensions. The values in a vacuum are on the same structures. There most ions with two or more negative charges don't bind their last electrons, which only the basis holds in. CCSD(T) is a composite estimate of its basis limit in a vacuum, with ωB97M-V's solvation energy added: Hartree–Fock in quadruple zeta, MP2's correlation extrapolated from triple and quadruple zeta (both by PySCF), and Psi4's DLPNO-CCSD(T) less its local MP2 in triple zeta, with its normal cut-offs, but for a tight one on pairs and looser ones on triples. The bases are jun-cc-pV(n+d)Z for H, B to F and Al to Cl, cc-pwCVnZ for the d block, and aug-cc-pwCVnZ less its highest diffuse shell for the heavier p block, with core potentials from Cu on. The d block's outer cores and the heavier p block's d shells are correlated, and other cores are frozen. On 14 small reactions of ours, the local approximation was 0.014 eV (0.6% of their mean size) from canonical CCSD(T) on average, and at most 0.04 eV (3%), and bound every complex a little too weakly.", "charges_and_bond_orders": "Charges, Wiberg's bond orders (both in intrinsic atomic orbitals) and frontier levels are ωB97M-V's in SMD. Atoms are numbered by their lines in that point's own structure, and angles are in degrees.", "free_energies": "A free energy adds to each method's energy the zero-point and thermal terms of a rigid rotor and harmonic oscillator, with Grimme's free-rotor entropy for soft modes, at 1 mol/L. Each state is the lowest arrangement that was found for it, with no symmetry number or entropy of conformers, so values are for one bond. Changes of conformer and of hydrogen bonds, the moves of protons away from an intermediate's centre or within the reactants' and products' complexes, and a metal's uptake of water are all taken to be fast.", "barriers_and_rates": "The barrier is the largest rise in free energy along the path, from the separate reactants, their complex, or any intermediate that is reached before that rise's top. B3LYP-D4, with estimated thermal terms, judges which minima off the path are so reached. But where such a minimum seemed deep enough to raise the barrier, and its way in lay within about 30 kJ/mol of that top, ωB97M-V at 25 °C settles it for all methods. Every method's barrier is along the path that is lowest by ωB97M-V, which needn't be its own lowest. Rates are Eyring's, with no tunnelling or recrossing. The continuum is that of pure water at 25 °C at every temperature, which is a rough stand-in for a hot or concentrated bath, and its own entropy is counted in the energy. Bringing molecules together costs a gas's entropy here, so a barrier from the separate reactants probably grows too fast with temperature, by roughly 15 kJ/mol in 100 K, and these rates give no reliable activation energy."}, "known_errors": "These calculations missed their check against measurements, in every method. On 31 measured rates of molecules in water, ωB97M-V's barriers are 13 kJ/mol (17%) off on average, which is over a hundredfold in rate. It orders 49 of 53 clearly different pairs of molecules' rates rightly, but its differences are about as far off as the measured ones are large. Against 19 etch rates of Si, Ge and their compounds, each taken as one site's barrier, it's 27 kJ/mol (30%) off, and orders only 16 of 21 clear pairs rightly, so it doesn't predict selectivities. Its 22 activation energies are 30 kJ/mol (51%) too low on average. No molecule tested an oxidation, fluoride's attack on Si, or any bond of Si or Ge but Si–O, and nothing tested HfO₂, ZrO₂, a low-k film or any III–V compound but AlN. For Si–O bonds, ωB97M-V's barriers are 13 kJ/mol (19%) too high on average for four methylsiloxanes with H₃O⁺ and OH⁻, but 30 (30%) too low against six etch rates of silica. In our own tests, three new searches in place of the one, with an earlier and less thorough way of following them up, moved 102 barriers by 4 kJ/mol (6%) on average, 13 of them by over 10, and by at most 26. Converging and vibrating the structures again in a triple-zeta basis on every atom moved 21 smaller cases' barriers by 1.2 kJ/mol (1.4%) on average, and by at most 4. The forces leave out the grid's response. Adding it, on a finer grid, moved 34 structures' free energies by 0.3 kJ/mol on average (0.4% of a typical barrier), and by at most 3.", "separate_reactants": {"about": "The zero of every level is the cluster alone at 1 mol/L, and the etchant together with its waters at 1 mol/L, each in the continuum.", "cluster": {"centre": "Si2", "centre's_charge": 1.97, "centre's_neighbours": [{"atoms": "Si2–O5", "group": "O(Si), which leaves", "length_ang": 1.618, "bond_order": 0.72, "charge": -1.03, "hydrogen_bonds_accepted": 0}, {"atoms": "Si2–O1", "group": "OH", "length_ang": 1.633, "bond_order": 0.75, "charge": -0.91, "hydrogen_bonds_accepted": 0, "angle_from_the_leaving_atom": 112}, {"atoms": "Si2–O3", "group": "OH", "length_ang": 1.638, "bond_order": 0.75, "charge": -0.92, "hydrogen_bonds_accepted": 0, "angle_from_the_leaving_atom": 105}, {"atoms": "Si2–O4", "group": "OH", "length_ang": 1.633, "bond_order": 0.75, "charge": -0.91, "hydrogen_bonds_accepted": 0, "angle_from_the_leaving_atom": 112}], "highest_filled_eV": -11.136, "lowest_empty_eV": 0.59}, "etchant_with_its_waters": {"molecules": "NH₃ + 3 H₂O", "highest_filled_eV": -10.594, "imaginary_modes_counted_as_real_per_cm": ["14i"]}}, "mechanism": "associative: the centre takes a new group, and the bond breaks afterwards", "lowest_path_found": [{"point": "the reactants' complex", "molecules": "Si₂H₅O₄⁻ + NH₄⁺ + 3 H₂O", "free_energy_at_25_C_kJ_per_mol": {"ωB97M-V": 25.0, "PBE0-D3(BJ)": 16.0, "r²SCAN-D4": 12.6, "LC-ωPBE-D3(BJ)": 23.7, "CCSD(T)": 30.6, "ωB97M-V in C-PCM": 30.0}, "energy_without_thermal_terms_by_ωB97M-V_kJ_per_mol": -51.1, "centre": "Si2", "centre's_charge": 1.88, "centre's_neighbours": [{"atoms": "Si2–O5", "group": "O(Si), which leaves", "length_ang": 1.654, "bond_order": 0.67, "charge": -1.03, "hydrogen_bonds_accepted": 0}, {"atoms": "Si2–O1", "group": "OH", "length_ang": 1.648, "bond_order": 0.72, "charge": -0.95, "hydrogen_bonds_accepted": 0, "angle_from_the_leaving_atom": 108}, {"atoms": "Si2–O3", "group": "O", "length_ang": 1.589, "bond_order": 0.95, "charge": -1.09, "hydrogen_bonds_accepted": 2, "angle_from_the_leaving_atom": 112}, {"atoms": "Si2–O4", "group": "OH", "length_ang": 1.66, "bond_order": 0.7, "charge": -0.93, "hydrogen_bonds_accepted": 0, "angle_from_the_leaving_atom": 106}]}, {"point": "saddle 1", "what": "Between the two ends of its descents, Si2–N7 forms.", "unstable_mode_per_cm": "159i", "that_mode_mostly_changes": ["Si2–N7"], "free_energy_at_25_C_kJ_per_mol": {"ωB97M-V": 50.7, "PBE0-D3(BJ)": 54.0, "r²SCAN-D4": 50.1, "LC-ωPBE-D3(BJ)": 55.1, "CCSD(T)": 56.1, "ωB97M-V in C-PCM": 50.8}, "energy_without_thermal_terms_by_ωB97M-V_kJ_per_mol": -19.9, "centre": "Si2", "centre's_charge": 1.89, "centre's_neighbours": [{"atoms": "Si2–O5", "group": "O(Si), which leaves", "length_ang": 1.683, "bond_order": 0.62, "charge": -1.01, "hydrogen_bonds_accepted": 1}, {"atoms": "Si2–O1", "group": "OH", "length_ang": 1.65, "bond_order": 0.73, "charge": -0.91, "hydrogen_bonds_accepted": 0, "angle_from_the_leaving_atom": 97}, {"atoms": "Si2–O3", "group": "OH", "length_ang": 1.652, "bond_order": 0.73, "charge": -0.91, "hydrogen_bonds_accepted": 0, "angle_from_the_leaving_atom": 98}, {"atoms": "Si2–O4", "group": "OH", "length_ang": 1.638, "bond_order": 0.76, "charge": -0.94, "hydrogen_bonds_accepted": 0, "angle_from_the_leaving_atom": 103}, {"atoms": "Si2–N7", "group": "NH₃", "length_ang": 2.498, "bond_order": 0.2, "charge": -0.82, "hydrogen_bonds_accepted": 0, "angle_from_the_leaving_atom": 179}]}, {"point": "intermediate 1", "what": "an adduct", "molecules": "Si₂H₉NO₄ + 3 H₂O", "free_energy_at_25_C_kJ_per_mol": {"ωB97M-V": 40.2, "PBE0-D3(BJ)": 40.9, "r²SCAN-D4": 37.7, "LC-ωPBE-D3(BJ)": 41.0, "CCSD(T)": 43.2, "ωB97M-V in C-PCM": 45.0}, "energy_without_thermal_terms_by_ωB97M-V_kJ_per_mol": -41.6, "centre": "Si2", "centre's_charge": 1.85, "centre's_neighbours": [{"atoms": "Si2–O5", "group": "O(Si), which leaves", "length_ang": 1.727, "bond_order": 0.59, "charge": -1.04, "hydrogen_bonds_accepted": 0}, {"atoms": "Si2–O1", "group": "OH", "length_ang": 1.692, "bond_order": 0.66, "charge": -0.89, "hydrogen_bonds_accepted": 1, "angle_from_the_leaving_atom": 94}, {"atoms": "Si2–O3", "group": "OH", "length_ang": 1.658, "bond_order": 0.73, "charge": -0.93, "hydrogen_bonds_accepted": 0, "angle_from_the_leaving_atom": 94}, {"atoms": "Si2–O4", "group": "OH", "length_ang": 1.678, "bond_order": 0.7, "charge": -0.93, "hydrogen_bonds_accepted": 0, "angle_from_the_leaving_atom": 94}, {"atoms": "Si2–N7", "group": "NH₃", "length_ang": 2.012, "bond_order": 0.4, "charge": -0.76, "hydrogen_bonds_accepted": 0, "angle_from_the_leaving_atom": 176}]}, {"point": "saddle 2", "what": "Between the two ends of its descents, Si2–O5 breaks.", "unstable_mode_per_cm": "132i", "that_mode_mostly_changes": ["Si2–O5"], "free_energy_at_25_C_kJ_per_mol": {"ωB97M-V": 114.7, "PBE0-D3(BJ)": 107.9, "r²SCAN-D4": 101.4, "LC-ωPBE-D3(BJ)": 115.3, "CCSD(T)": 124.9, "ωB97M-V in C-PCM": 115.0}, "energy_without_thermal_terms_by_ωB97M-V_kJ_per_mol": 36.6, "centre": "Si2", "centre's_charge": 1.9, "centre's_neighbours": [{"atoms": "Si2–O5", "group": "O(Si), which leaves", "length_ang": 2.583, "bond_order": 0.13, "charge": -1.06, "hydrogen_bonds_accepted": 1}, {"atoms": "Si2–O1", "group": "OH", "length_ang": 1.614, "bond_order": 0.8, "charge": -0.94, "hydrogen_bonds_accepted": 0, "angle_from_the_leaving_atom": 89}, {"atoms": "Si2–O3", "group": "OH", "length_ang": 1.619, "bond_order": 0.8, "charge": -0.93, "hydrogen_bonds_accepted": 0, "angle_from_the_leaving_atom": 87}, {"atoms": "Si2–O4", "group": "OH", "length_ang": 1.634, "bond_order": 0.77, "charge": -0.93, "hydrogen_bonds_accepted": 0, "angle_from_the_leaving_atom": 72}, {"atoms": "Si2–N7", "group": "NH₃", "length_ang": 1.858, "bond_order": 0.52, "charge": -0.78, "hydrogen_bonds_accepted": 0, "angle_from_the_leaving_atom": 168}]}, {"point": "the products' complex", "molecules": "SiH₅NO₃ + SiH₄O + 3 H₂O", "free_energy_at_25_C_kJ_per_mol": {"ωB97M-V": 79.9, "PBE0-D3(BJ)": 68.6, "r²SCAN-D4": 65.9, "LC-ωPBE-D3(BJ)": 78.6, "CCSD(T)": 83.6, "ωB97M-V in C-PCM": 82.8}, "energy_without_thermal_terms_by_ωB97M-V_kJ_per_mol": 10.1, "centre": "Si2", "centre's_charge": 1.89, "centre's_neighbours": [{"atoms": "Si2–O5", "group": "OH(Si), which leaves", "length_ang": 3.641, "bond_order": 0, "charge": -0.93, "hydrogen_bonds_accepted": 1}, {"atoms": "Si2–O1", "group": "OH", "length_ang": 1.626, "bond_order": 0.78, "charge": -0.94, "hydrogen_bonds_accepted": 0}, {"atoms": "Si2–O3", "group": "OH", "length_ang": 1.628, "bond_order": 0.78, "charge": -0.94, "hydrogen_bonds_accepted": 0}, {"atoms": "Si2–O4", "group": "O", "length_ang": 1.573, "bond_order": 1.0, "charge": -1.06, "hydrogen_bonds_accepted": 2}, {"atoms": "Si2–N7", "group": "NH₃", "length_ang": 1.868, "bond_order": 0.48, "charge": -0.8, "hydrogen_bonds_accepted": 0}], "imaginary_modes_counted_as_real_per_cm": ["6i"]}], "barrier": {"at_25_C_kJ_per_mol": {"ωB97M-V": 114.7, "PBE0-D3(BJ)": 107.9, "r²SCAN-D4": 101.4, "LC-ωPBE-D3(BJ)": 115.3, "CCSD(T)": 124.9, "ωB97M-V in C-PCM": 115.0}, "range_over_the_methods_kJ_per_mol": 23.5, "that_range_as_percent_of_ωB97M-V's_barrier": 20, "by_ωB97M-V_it_runs": "from the separate reactants to saddle 2", "its_parts_by_ωB97M-V_kJ_per_mol": {"energy_in_a_vacuum": 41.6, "the_continuum": -5.0, "zero_point_energy": 16.3, "thermal_enthalpy": -7.9, "minus_T_times_entropy": 69.7}, "the_same_rise_by_the_structures'_B3LYP-D4_kJ_per_mol": 107.0}, "rates": [{"celsius": 25, "barrier_by_ωB97M-V_kJ_per_mol": 114.7, "log10_of_the_rate_per_second_with_1_mol_per_L_of_etchant": {"ωB97M-V": -7.3, "PBE0-D3(BJ)": -6.1, "r²SCAN-D4": -5.0, "LC-ωPBE-D3(BJ)": -7.4, "CCSD(T)": -9.1, "ωB97M-V in C-PCM": -7.3}, "log10_of_the_dilute_rate_constant_from_the_separate_reactants_by_ωB97M-V_L_per_mol_s": -7.3}, {"celsius": 80, "barrier_by_ωB97M-V_kJ_per_mol": 127.2, "log10_of_the_rate_per_second_with_1_mol_per_L_of_etchant": {"ωB97M-V": -6.0, "PBE0-D3(BJ)": -4.9, "r²SCAN-D4": -4.0, "LC-ωPBE-D3(BJ)": -6.0, "CCSD(T)": -7.5, "ωB97M-V in C-PCM": -6.0}}], "net_reaction": {"about": "That bond's reaction with the neutral reagent, between separate molecules in the continuum with no explicit water, each at 1 mol/L but for water, which is pure. Against eight measured equilibria, ωB97M-V's net reactions are 28 kJ/mol (109%) too favourable for the four in which HF replaces a borate's OH, and 6 (47%) off on average for the rest.", "smiles": "N + O[Si](O)(O)O[SiH3] >> N[Si](O)(O)O + O[SiH3]", "free_energy_at_25_C_kJ_per_mol": {"ωB97M-V": 49.1, "PBE0-D3(BJ)": 47.3, "r²SCAN-D4": 51.2, "LC-ωPBE-D3(BJ)": 47.7, "CCSD(T)": 52.0, "ωB97M-V in C-PCM": 55.4}, "energy_without_thermal_terms_by_ωB97M-V_kJ_per_mol": 53.6}, "other_saddles_or_held_points": {"about": "These are the structures' own B3LYP-D4 energies, with no thermal terms, above the reactants' complex. None is on the paths above.", "list": [{"between": ["the products' complex", "an adduct"], "is_a_saddle": true, "energy_kJ_per_mol": 120.8, "changing_bonds_ang": ["Si–O 2.26"]}, {"between": ["intermediate 1", "an adduct"], "is_a_saddle": true, "energy_kJ_per_mol": 125.4, "changing_bonds_ang": ["O–H 1.48", "O–H 1.26", "O–H 1.16", "O–H 1.04", "O–H 1.04", "O–H 1.49"]}]}, "starts_in_the_search": 9513, "series": ["Si–OSiH₃, with OH or F on the centre, in which what changes is the number of F groups on the centre", "Si–OSiH₃, with OH or OSiH₃ on the centre, in which what changes is the number of OSiH₃ groups on the centre", "Si(OH)₂–OSiH₃, with OH or O⁻ on the centre, in which what changes is the number of O⁻ groups on the centre", "Si(OH)₃ bound to another Si through O, in which what changes is the group that leaves", "Si–OSiH₃, with OH or CH₃ on the centre, in which what changes is the number of CH₃ groups on the centre", "Si–OSiH₃, with OH or H on the centre, in which what changes is the number of H groups on the centre", "Si–OSiH₃, with OH or NH₂ on the centre, in which what changes is the number of NH₂ groups on the centre", "Si(OH)₃ bound to SiH₃ through a bridge, in which what changes is the bridge", "Si(OH)₃–OSiH₃ with each etchant"], "structures_ang": {"the separate cluster": ["O -1.291 1.929 0.038", "Si -0.788 0.436 0.470", "O 0.247 0.451 1.739", "O -2.203 -0.311 0.795", "O 0.019 -0.307 -0.720", "Si 1.414 -0.958 -1.309", "H -0.630 2.605 -0.171", "H -0.037 0.858 2.571", "H -2.192 -1.245 1.052", "H 2.207 0.100 -1.977", "H 2.203 -1.549 -0.201", "H 1.050 -2.008 -2.287"], "the reactants' complex": ["O 0.914 -0.475 -2.012", "Si -0.339 -1.249 -1.273", "O -1.411 -0.277 -0.616", "O -0.912 -2.181 -2.521", "O 0.288 -2.304 -0.165", "Si 0.420 -2.748 1.404", "N -1.156 2.286 -1.216", "O 1.477 1.165 1.846", "O -1.168 0.604 1.837", "O 1.643 1.860 -0.761", "H 1.242 0.353 -1.588", "H -1.444 2.528 -2.169", "H -1.644 -2.779 -2.314", "H -0.870 -2.576 2.118", "H 0.816 -4.176 1.455", "H 1.458 -1.936 2.089", "H -0.134 2.430 -1.112", "H -1.347 1.239 -1.009", "H -1.660 2.884 -0.554", "H 0.515 0.920 1.909", "H 1.955 0.340 2.019", "H -1.495 -0.054 2.467", "H -1.295 0.198 0.921", "H 1.671 1.636 0.208", "H 2.477 2.311 -0.960"], "saddle 1": ["O 0.732 -2.185 -0.429", "Si -0.551 -1.159 -0.282", "O -1.786 -1.302 -1.371", "O -0.933 -0.643 1.226", "O 0.193 0.191 -0.957", "Si -0.293 1.468 -1.879", "N -1.630 -3.187 0.700", "O -0.493 1.929 1.915", "O 2.064 2.728 1.360", "O 2.814 0.520 -0.068", "H 0.622 -3.078 -0.077", "H -2.436 -2.002 -1.228", "H -0.739 0.311 1.428", "H -1.547 2.057 -1.348", "H 0.786 2.481 -1.835", "H -0.513 1.049 -3.285", "H -1.714 -4.034 0.131", "H -1.127 -3.453 1.551", "H -2.576 -2.939 0.999", "H -1.099 2.526 1.452", "H 0.415 2.260 1.694", "H 1.929 0.319 -0.447", "H 2.081 3.498 0.771", "H 3.390 0.664 -0.834", "H 2.412 1.980 0.812"], "intermediate 1": ["O 1.365 -1.163 0.110", "Si -0.220 -1.238 -0.476", "O -0.961 0.164 -0.961", "O -1.110 -2.639 -0.230", "O 0.264 -1.679 -2.074", "Si 0.231 -0.947 -3.530", "N -0.716 -0.853 1.436", "O 0.203 2.533 2.369", "O 2.292 0.957 1.576", "O -1.969 1.979 0.813", "H 2.019 -1.353 -0.579", "H -1.343 0.793 -0.303", "H -1.121 -3.207 -1.015", "H -1.156 -0.703 -4.010", "H 0.953 0.354 -3.525", "H 0.903 -1.840 -4.510", "H -1.729 -0.782 1.567", "H -0.308 0.013 1.797", "H -0.394 -1.607 2.048", "H 0.974 1.983 2.079", "H 0.508 3.451 2.308", "H 2.751 0.586 2.345", "H 1.982 0.172 1.060", "H -1.192 2.243 1.369", "H -2.224 2.783 0.336"], "saddle 2": ["O -0.152 -1.289 -1.372", "Si -0.036 -1.749 0.171", "O 1.241 -1.220 1.015", "O -1.416 -2.114 0.966", "O -1.196 0.458 0.845", "Si -2.160 1.391 -0.051", "N 0.532 -3.500 -0.080", "O 1.986 2.539 -0.400", "O 0.975 1.315 1.795", "O 0.723 1.022 -2.277", "H 0.156 -0.384 -1.674", "H 1.256 -0.298 1.387", "H -1.815 -1.244 1.202", "H -1.505 2.672 -0.462", "H -2.609 0.725 -1.311", "H -3.411 1.784 0.673", "H 1.450 -3.549 -0.538", "H -0.116 -4.039 -0.669", "H 0.617 -4.016 0.806", "H 1.648 2.194 0.465", "H 1.706 3.466 -0.430", "H 0.928 1.587 2.724", "H 0.019 1.078 1.491", "H 0.024 1.563 -2.675", "H 1.155 1.608 -1.601"], "the products' complex": ["O -1.918 0.883 -1.521", "Si -0.675 -0.134 -1.267", "O 0.472 0.239 -2.360", "O -0.229 -0.422 0.214", "O 2.208 -0.366 0.945", "Si 2.616 0.757 2.082", "N -1.343 -1.747 -1.932", "O -3.430 1.520 0.596", "O -1.363 0.862 2.236", "O 2.996 -0.382 -1.672", "H -2.526 1.103 -0.761", "H 2.857 -0.420 -0.694", "H 1.220 -0.409 0.661", "H 2.012 0.437 3.402", "H 4.093 0.741 2.205", "H 2.170 2.118 1.683", "H -2.140 -2.093 -1.382", "H -1.671 -1.667 -2.904", "H -0.636 -2.493 -1.921", "H -2.777 1.287 1.306", "H -4.178 0.918 0.729", "H -0.914 0.342 1.505", "H -1.530 0.221 2.942", "H 1.414 -0.020 -2.164", "H 3.273 -1.276 -1.926"]}, "run_times": ["search by a learned potential (OrbMol-v2) plus a model of solvation (25 atoms): 711 s on 32 vCPUs (Intel Xeon).", "convergence of saddles, with the descents to their ends, by B3LYP-D4 in C-PCM water, in PySCF, 4 runs (25 atoms): 504 to 760 s each on 8 vCPUs (AMD EPYC, Intel Xeon).", "relaxation of the lowest candidates by B3LYP-D4 in C-PCM water, in PySCF, 3 runs (25 atoms): 376 to 453 s each on 8 vCPUs (AMD EPYC, Intel Xeon).", "vibrations by B3LYP-D4 in C-PCM water, in PySCF, 5 runs (25 atoms): 499 to 786 s each on 16 vCPUs (AMD EPYC, Intel Xeon).", "def2-TZVPD single points in PySCF, in four functionals in SMD water, and in ωB97M-V also in C-PCM and a vacuum, 12 runs (4 to 25 atoms): 14 to 726 s each on 4 vCPUs (AMD EPYC).", "search by a learned potential (OrbMol-v2) plus a model of solvation, 2 runs (12 to 13 atoms): 74 to 248 s each on 16 vCPUs (AMD EPYC).", "relaxation of the lowest candidates by B3LYP-D4 in C-PCM water, in PySCF, 5 runs (4 to 13 atoms): 17 to 195 s each on 4 vCPUs (AMD EPYC, Intel Xeon).", "vibrations by B3LYP-D4 in C-PCM water, in PySCF, 5 runs (4 to 13 atoms): 12 to 177 s each on 4 vCPUs (AMD EPYC).", "search by a learned potential (OrbMol-v2) plus a model of solvation, 3 runs (4 to 10 atoms): 14 to 237 s each on 4 vCPUs (AMD EPYC)."]}